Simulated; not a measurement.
{"formula": "TiSnS3", "space_group": "P2_1/m", "property": "optical response and colour of a metal", "method": {"name": "r²SCAN+rVV10", "program": "dft", "known_error": "In our tests on 21 metals, its reflectance near 633 nm missed the measured one by 4 percentage points in the median, but by 19 to 28 in copper, TiN and AuAl₂, and in an earlier test by 38 in VN."}, "notes": ["The spectrum is that of independent particles, without local fields or spin–orbit coupling. The free electrons' damping isn't calculated, but taken as 0.1 eV. The transitions between bands are smeared by 0.1 eV, and their lifetimes, which would smooth peaks and dips, are left out.", "A reflectance is a flat surface's at normal incidence, and the colour is that of its mirror reflection in daylight. They and ε are means over polarisations. The film is free-standing and has that mean ε, and the sunlight is AM1.5G. The sphere is far smaller than the wavelength, and a value for a range is a mean over photon energy. The dip is the lowest clear local minimum from 390 to 750 nm, and its place is only rough.", "Local fields would change ε most for light polarised perpendicular to its layers."], "caution": "Some of these results are doubtful; see the notes after them.", "structure": {"cell": {"a": 6.897, "b": 3.567, "c": 8.724, "beta": 92.36}, "sites": [["Ti", "2e", 0.0659, 0.25, 0.1779], ["Sn", "2e", 0.4469, 0.25, 0.7931], ["S", "2e", 0.0768, 0.25, 0.6799], ["S", "2e", 0.3577, 0.25, 0.3448], ["S", "2e", 0.7889, 0.25, 0.9862]], "relaxed_in": "r²SCAN+rVV10", "starting_structure": "a calculated one from the Alexandria database"}, "values": {"unscreened_plasma_energy_of_free_electrons_eV": null, "polarisation_of_plasmon_and_onset": "none, as they are those of the mean ε", "lowest_plasmon_eV": null, "interband_onset_eV": null, "reflectance_percent": {"450 nm": 35, "550 nm": 31, "633 nm": 40, "650 nm": 41}, "permittivity_at_633_nm": {"ε1": 3.9, "ε2": 8.7}, "dip_in_reflectance": {"wavelength_nm": 510, "reflectance_percent": 28}, "interband_ε2": {"0.5 eV": 5.9, "0.75 eV": 16, "1 eV": 15, "1.25 eV": 14, "1.5 eV": 12, "2 eV": 8.2, "3 eV": 9.3, "5 eV": 11}, "colour_CIELAB": {"L*": 64, "a*": 10, "b*": -1, "C*": 10}, "sunlight_absorbed_by_an_opaque_piece_percent": 61, "daylight_through_a_10_nm_film_percent": 52, "width_of_hyperbolic_range_eV": 0.0, "absorption_of_a_small_sphere_in_water_um2_per_um3": {"400 to 700 nm": 12, "700 to 1350 nm": 4.3}, "mean_interband_ε2_from_800_to_2500_nm": 14}, "ground_state": {"method": "r²SCAN+rVV10", "program": "dft", "energy_above_hull_meV_per_atom": 85, "magnetic_order": "none"}, "notes_on_the_results": {"notes": ["In this method it is a semimetal, whose few free carriers depend on how the Fermi level is smeared. Their plasma energy comes out about 1.2 eV (1.4 at 6° from a, 1.3 along b and 0.7 nearly perpendicular to the ab plane), which is too rough to count as a value, and the plasmon gets none either.", "Up to 8 eV, the mean ε₂ of the transitions between bands has local peaks of 16 at 1.1 eV, 10 at 3.2 eV and 11 at 5.6 eV. It is already over 1 at 0.3 eV, the lowest energy that is looked at, so no onset is given.", "At 633 nm, by axis, ε is −3.2 + 11i at 6° from a, 4.6 + 11i along b and 10 + 4.1i nearly perpendicular to the ab plane. Depending on the polarisation, the reflectance runs from 30 to 51%, a contrast of 21 points.", "Between 0.5 and 5 eV, a small sphere of it in water absorbs with its most prominent peak at 3.74 eV, where its cross-section for each volume is 28 μm² per μm³ and ε is 2.8 + 8.0i for the polarisation that absorbs most. By 5 eV that cross-section has risen further, to 40. The sphere's plasmon needs ε₁ near −3.5 and a small ε₂.", "From 7.11 eV to 8 eV, the highest that is looked at, ε₁ is negative for one polarisation and positive for another, and that is the widest of several such stretches. But to count as hyperbolic it has to be larger in size than ε₂ in both, and no such range is 0.05 eV wide. Within that stretch it comes nearest at 7.40 eV, where ε is −3.0 + 3.9i at 18° from a and 0.78 + 3.6i at 20° from c.", "The remaining notes are on the crystal's structure and ground state.", "Another structure of this formula, one built by analogy with a form of HfSnS₃, in space group Pnma, lies 85 meV per atom below the crystal.", "The ground state's bands, in r²SCAN+rVV10, touch or overlap only slightly, and that functional can close a real gap."]}, "run_times": {"this_property": ["r²SCAN+rVV10 single point with independent-particle optics (10 atoms, 280 k-points, 140-point k-mesh for the optics, 117 bands, k·p interpolation between the k-points): 28 s on 16 vCPUs (AMD EPYC)."]}}